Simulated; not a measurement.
{"property": "capture of carriers at a defect's level", "host": "Hf₀.₅Zr₀.₅O₂ in hafnia's polar orthorhombic form, with Hf and Zr in alternate (001) planes", "formula": "HfZrO4", "space_group": "Pc", "defect": "Al on a site of Zr next to Si on a site of Hf", "symbol": "Al_Zr–Si_Hf", "level": "(0/-1)", "series": ["Capture at the levels of Al_Zr–Si_Hf in Hf₀.₅Zr₀.₅O₂ in hafnia's polar orthorhombic form, with Hf and Zr in alternate (001) planes", "Capture at the (0/-1) level of Al_Zr in Hf₀.₅Zr₀.₅O₂ in hafnia's polar orthorhombic form, with Hf and Zr in alternate (001) planes, alone and with a neighbouring defect", "Capture at the (0/-1) level of Si_Hf in Hf₀.₅Zr₀.₅O₂ in hafnia's polar orthorhombic form, with Hf and Zr in alternate (001) planes, alone and with a neighbouring defect"], "method": "Every value is calculated by DFT, and not measured, in our plane-wave PAW DFT code. Each is under its method's name: the screened hybrid HSE06; DD-r²SCAN, which is r²SCAN with a share of 1/ε∞ = 0.205 of unscreened exact exchange; the middle-range hybrid HISS; or plain r²SCAN, whose gap is too narrow. The cell has 144 sites, on r²SCAN's lattice, with one mean-value k-point and smooth cutoffs centred on 510 eV (HSE06 and HISS) and 540 eV (DD-r²SCAN and r²SCAN). Each charge's start came from a search of many sites, shapes and spins in r²SCAN and HSE06, on an earlier build. HSE06 relaxed those starts. To find two states that a downhill path joins, one charge's structure is then given the other charge and relaxed. Each method relaxed both states at those spins, and followed each along the line through the minima, with closed shells kept unpolarised. Lower electronic states were searched for at both minima's structures, and not at the other points. The points take a looser SCF tolerance than the default, which moved a test's energy by under 0.2 meV. Where the carrier leaves its orbital on the defect, the difference of the two curves is extended as a straight line. Levels have Kumagai and Oba's correction (Phys. Rev. B 89, 195205), and count from that method's own band edges. The ions beyond the cell are added, as a second vibration that a point charge displaces, to the relaxation energies, Huang–Rhys factors, light, barriers and cross-sections. Cross-sections follow Alkauskas, Yan and Van de Walle (Phys. Rev. B 90, 075202), on each method's anharmonic curves. All take HSE06's electron–phonon coupling with the bands within 26 meV of the edge, uncorrected for the cell's charge, and a point charge's Sommerfeld factor at HSE06's harmonic mean mass. That analysis is by our own code. There is no spin–orbit coupling, dispersion term, vibrational entropy or narrowing of the gap by vibrations.", "lab_check": {"result": "This kind missed most of the marks that were set before it was compared with measurements. Only its levels passed. The figures are HSE06's, mostly for Si, Ge and GaN, and no gate oxide or silicon nitride was checked.", "levels": "Passed in HSE06 and DD-r²SCAN, and missed in the other two. 55 of 57 were found, and missed by 0.13 eV on average (10% of the gap), and by up to 0.67. DD-r²SCAN's missed by 0.13, HISS's by 0.18 and r²SCAN's by 0.28. Differences within a host missed by 0.14 eV, which is 90% of their mean size, though those over 0.2 eV had the right sign in 93% of pairs. The only three in oxides (Ga₂O₃ and ZnO) were all about 0.4 eV too shallow (34 to 71% of their depth). HSE06's gaps of GaN and AlN are 8% too narrow, and the other hybrids' 5 to 16% too wide. Oxides' gaps may be further off.", "relaxation_energies": "Missed. 20 were too large by 0.17 eV on average (53% of the measured mean), as an offset and not a factor, and the other hybrids' were larger still. In GaN about 0.07 eV of that comes from how the measured ones are defined. Changes within a host were good to 28%, and those over 0.1 eV had the right sign in 96% of pairs. Ten phonon energies were 37% too low, largely as they leave out the ions beyond the cell.", "light": "Missed. All 16 energies were too low, by 0.45 eV on average (17%; DD-r²SCAN's missed by 12% and HISS's by 11%) and by up to 1.3 in ZnO, though changes over 0.2 eV within a host all had the right sign. Ten widths in GaN were within 11% on average, but their order was unreliable.", "cross_sections": "Missed badly. 30 of 44 got a value. The 16 that release under three times their relaxation energy were off by a median factor of 10, and by up to 10⁵. The other 14 were off by a median factor of about 6,000, and by up to 10¹⁰ or more, nearly all too low, as were all 7 at attractive centres.", "barriers": "Missed. The cross-sections' own had a value for only 11, which missed by 0.02 eV on average, or as much as their size. Of the 16 classical barriers on the curves, 8 were under 0.1 eV, and the rest were 0.12 to 2.3 eV. So a high barrier or a small cross-section here doesn't show that the real capture is slow."}, "known_error": "A random sample, of 69 levels of 25 defects, was repeated in HSE06 in a cell about twice as large, at one k-point. In gaps over 2 eV the levels moved by 0.3% of the gap on average, the relaxation energies by 1.5% of their mean and the barriers by 5% of theirs. In narrower gaps those were 1.3%, 7% and 27%, the last mostly in a few cases. Cross-sections typically moved under twofold, but at worst by over 10⁵ (in Ge). By the later, fuller set of those repeats, about one in nine distances between the minima, and one in seven Huang–Rhys factors, moved by 10% or more. Searching 26 crossings in all coordinates changed their barriers by about 20% of their mean, and lowered 5 by over 0.1 eV. In a small cell, VASP's HSE06 repeated 172 sums of the two relaxation energies to 0.3% of their mean in the wider gaps, and to 0.5% in the narrower. In one more it ended in another electronic state, and was 55% higher. A barrier that rests on an extended curve is rough. Searching 61 defects again, with three times the random moves, found a lower state at 7 of their 183 stable charges (4%).", "definitions": "Q is the mass-weighted distance along the straight line from the higher charge's minimum (x = 0) to the lower's (x = 1). A charge's relaxation energy is its energy at the other's structure above its own minimum. Its phonon energy is from the cell's curvature along Q about that minimum, and its Huang–Rhys factor counts the phonons in its relaxation. A barrier on the curves is the least classical energy at which the two states meet, with the carrier at its band's edge. Tunnelling or a crossing off the line can make a real activation energy far lower, and a repulsive centre's field adds to it. Marcus's is (released − λ)²/4λ, for the mean relaxation energy λ, where the two are within twofold. A capture is inverted if it releases more than the final charge's relaxation energy. Light's energies are vertical ones, between the level and that band's edge. They're given where they lie in the gap and both charges keep the carrier on the defect, and don't show that it glows. A width is at half height, for a Gaussian. It takes one vibration along the line for all those in the cell, and so is narrower than they would give wherever soft and stiff ones both take part. A cross-section is for direct capture by many phonons alone, into one final structure, and is the coefficient over √(3kT/m), with the density-of-states mass. It leaves out capture through excited or hydrogen-like states, other vibrations, Auger capture and light, so a real one can be far larger. The carrier is taken to be in its band, though many oxides trap holes by themselves. A host's atom between the sites, with an empty site beside it, has sometimes just swung aside by about 1 Å, with its bonds whole. A small v is a vacancy.", "notes_with_values_in_HSE06_unless_they_name_another_method": ["In this host HSE06 traps a hole with no defect, about 0.35 eV from its band's edge. So a defect binds one only by as much as its level is deeper than that.", "Some of these results are doubtful; see the notes after them."], "band_gap_eV": {"HSE06": 5.62, "DD-r²SCAN": 6.33, "HISS": 6.49, "r²SCAN": 4.47}, "level_above_valence_band_eV": {"HSE06": 1.13, "DD-r²SCAN": 1.52, "HISS": 1.64, "r²SCAN": 0.44}, "distance_between_the_minima_u½Å": {"HSE06": 4.28, "DD-r²SCAN": 4.34, "HISS": 4.42, "r²SCAN": 3.79}, "longest_move_of_an_atom_Å": {"HSE06": 0.37, "DD-r²SCAN": 0.39, "HISS": 0.41, "r²SCAN": 0.34}, "part_of_each_relaxation_energy_from_ions_beyond_the_cell_eV": 0.29, "states": [{"charge": 0, "net_spin_μB": 1, "structure_in_HSE06": "One Al lies on a 7-fold site of Zr, with 6 O at 1.91 to 2.13 Å. One Si lies 0.44 Å from a 7-fold site of Hf, with 6 O at 1.74 to 1.86 Å. Those two atoms are 4.29 Å apart.", "relaxation_is_a_rough_one_from_an_extended_curve_in": "HSE06 and r²SCAN", "relaxation_energy_eV": {"HSE06": 1.53, "DD-r²SCAN": 1.41, "HISS": 1.82, "r²SCAN": 1.19}, "phonon_energy_meV": {"HSE06": 32, "DD-r²SCAN": 34, "HISS": 35, "r²SCAN": 31}, "Huang_Rhys_factor": {"HSE06": 43.0, "DD-r²SCAN": 37.0, "HISS": 47.0, "r²SCAN": 33.0}}, {"charge": -1, "net_spin_μB": 0, "structure_in_HSE06": "One Al lies on a 7-fold site of Zr, with 6 O at 1.90 to 2.11 Å. One Si lies on a 7-fold site of Hf, with 5 O at 1.72 to 1.87 Å. Those two atoms are 4.26 Å apart.", "relaxation_energy_eV": {"HSE06": 1.81, "DD-r²SCAN": 1.83, "HISS": 1.9, "r²SCAN": 1.57}, "phonon_energy_meV": {"HSE06": 30, "DD-r²SCAN": 30, "HISS": 31, "r²SCAN": 31}, "Huang_Rhys_factor": {"HSE06": 54.0, "DD-r²SCAN": 54.0, "HISS": 56.0, "r²SCAN": 45.0}}], "electron_capture": {"reaction": "Al_Zr–Si_Hf(0) + e⁻ → Al_Zr–Si_Hf(-1)", "centre": "neutral", "energy_released_eV": {"HSE06": 4.48, "DD-r²SCAN": 4.81, "HISS": 4.86, "r²SCAN": 4.02}, "barrier_on_the_curves_eV": {"DD-r²SCAN": "over 2.5", "HISS": "over 2.5"}, "Marcus's_barrier_eV": {"HSE06": 1.19, "DD-r²SCAN": 1.57, "HISS": 1.21, "r²SCAN": 1.27}, "emitted_light_eV": {"HSE06": 2.68, "DD-r²SCAN": 2.98, "HISS": 2.96, "r²SCAN": 2.45}, "its_width_at_0_K_eV": {"HSE06": 0.57, "DD-r²SCAN": 0.56, "HISS": 0.56, "r²SCAN": 0.56}, "absorbed_light_that_frees_the_carrier_eV": {"DD-r²SCAN": 6.22}, "direct_multiphonon_cross_section_at_300_K_cm²": {"HSE06": "under 1e-24", "DD-r²SCAN": "under 1e-24", "HISS": "under 1e-24", "r²SCAN": "under 1e-24"}, "in_HSE06": {"coupling_eV_per_u½Å": 0.0097, "coupling_taken_at": "Al_Zr–Si_Hf(0)", "Sommerfeld_factor_at_300_K": 1.0}}, "hole_capture": {"reaction": "Al_Zr–Si_Hf(-1) + h⁺ → Al_Zr–Si_Hf(0)", "centre": "attractive", "energy_released_eV": {"HSE06": 1.13, "DD-r²SCAN": 1.52, "HISS": 1.64, "r²SCAN": 0.44}, "barrier_rests_on_an_extended_curve_in": "HSE06, DD-r²SCAN, HISS and r²SCAN", "barrier_on_the_curves_eV": {"HSE06": 0.04, "DD-r²SCAN": 0.01, "HISS": 0.01}, "Marcus's_barrier_eV": {"HSE06": 0.04, "DD-r²SCAN": 0.0, "HISS": 0.01, "r²SCAN": 0.16}, "emitted_light_eV": {"DD-r²SCAN": 0.11}, "absorbed_light_that_frees_the_carrier_eV": {"HSE06": 2.94, "DD-r²SCAN": 3.35, "HISS": 3.53, "r²SCAN": 2.01}, "doubts_on_the_cross_section": "A value over 1.7e-14 cm² passes what s-wave scattering allows at 300 K, so it only shows that the capture is very fast.", "direct_multiphonon_cross_section_at_300_K_cm²": {"HSE06": 9.4e-14, "DD-r²SCAN": 2.8e-13, "HISS": 1.9e-13, "r²SCAN": 1.3e-15}, "its_range_among_the_hybrids_in_decades": 0.5, "in_HSE06": {"coupling_eV_per_u½Å": 0.025, "coupling_taken_at": "Al_Zr–Si_Hf(0)", "Sommerfeld_factor_at_300_K": 9.0, "coefficient_at_300_K_cm³_per_s": 7e-07, "cross_section_cm²": {"150 K": 1.5e-13, "450 K": 7.1e-14}, "its_activation_energy_near_300_K_eV": -0.02}}, "agreement_between_methods": {"the_level_lies": {"in the gap's lower half": "HSE06, DD-r²SCAN, HISS and r²SCAN"}, "the_lower_barrier_on_the_curves_is": {"the hole's": "HSE06, DD-r²SCAN, HISS and r²SCAN"}, "the_electron's_capture_is": {"inverted": "HSE06, DD-r²SCAN, HISS and r²SCAN"}, "the_hole's_capture_is": {"not inverted": "HSE06, HISS and r²SCAN", "inverted": "DD-r²SCAN"}, "range_of_λ_among_the_hybrids_as_percent_of_its_mean": 14}, "atoms_in_HSE06": {"orbital_that_takes_the_carrier": "By Löwdin's projections at x = 0.5 and one k-point, which can make like atoms differ, it has 60% on O2 (mostly p) and 21% on O6 (mostly p), and 2% on the half of the atoms that is furthest from the defect.", "bonds_and_near_distances_that_change_most_Å_from_0_to_-1": ["O4–Si1 1.821 → 2.342", "O2–Hf2 2.742 → 2.262", "O2–O6 2.22 → 2.53", "O5–Hf1 2.476 → 2.699", "Zr2–O2 2.499 → 2.299", "Zr1–O4 2.397 → 2.217", "O15–Hf2 2.356 → 2.514"], "columns": "atom | place at x = 0, in Å from the defect's middle | move to x = 1, in Å | moments at x = 0 and 1, in μB | Bader charges likewise", "nearest_atoms": ["Al1 | -1.75 -0.12 1.23 | -0.01 0.01 0.02 | 0.00 0.00 | 2.59 2.59", "Si1 | 1.75 0.12 -1.23 | -0.19 -0.26 -0.18 | 0.01 0.00 | 3.30 3.28", "O1 | 0.45 1.10 -0.61 | -0.02 -0.09 -0.04 | 0.01 0.00 | -1.47 -1.47", "O2 | 0.82 -1.12 -2.11 | -0.26 -0.23 -0.01 | 0.69 0.00 | -1.03 -1.54", "O3 | 1.92 -0.90 0.26 | 0.00 -0.02 -0.11 | 0.00 0.00 | -1.47 -1.50", "O4 | 2.82 1.22 -0.25 | 0.01 0.15 0.10 | 0.00 0.00 | -1.47 -1.36", "O5 | 2.26 1.21 -2.61 | -0.14 -0.16 -0.03 | 0.00 0.00 | -1.49 -1.50", "O6 | 3.04 -0.96 -2.04 | 0.03 -0.04 -0.06 | 0.22 0.00 | -1.34 -1.46", "O7 | -2.16 -1.02 2.87 | 0.00 0.00 0.01 | 0.00 0.00 | -1.47 -1.48", "O8 | -0.74 -1.53 0.43 | 0.01 0.02 0.03 | 0.00 0.00 | -1.45 -1.46", "O9 | -2.37 1.16 -0.13 | -0.02 0.01 0.01 | 0.00 0.00 | -1.48 -1.48", "O10 | -3.30 -1.04 0.40 | -0.01 0.02 0.02 | 0.00 0.00 | -1.44 -1.44", "O11 | -0.31 0.93 2.12 | 0.00 -0.01 -0.01 | 0.00 0.00 | -1.47 -1.48", "O12 | -2.86 1.31 2.35 | 0.00 0.00 0.01 | 0.00 0.00 | -1.43 -1.43", "Zr1 | 1.06 2.27 0.99 | 0.02 -0.06 -0.07 | 0.00 0.00 | 2.74 2.74", "Hf1 | 4.08 2.41 -1.43 | -0.01 0.01 0.04 | 0.00 0.00 | 2.77 2.76", "Hf2 | -1.31 -2.62 -1.26 | 0.12 0.11 -0.04 | 0.01 0.00 | 2.76 2.78", "O13 | -2.05 -1.03 -2.24 | -0.12 -0.01 -0.02 | 0.02 0.00 | -1.37 -1.38", "Zr2 | 1.10 -2.66 -4.06 | -0.03 0.04 0.09 | 0.00 0.00 | 2.73 2.74", "O14 | 4.57 3.37 0.36 | 0.04 0.05 -0.01 | 0.00 0.00 | -1.37 -1.36", "O15 | -2.86 -3.71 -2.67 | -0.01 -0.03 -0.04 | 0.00 0.00 | -1.38 -1.38"]}, "curves_in_HSE06": {"columns": "x | Q in u½Å | the cell's energy in eV above its own minimum, of Al_Zr–Si_Hf(0) | of Al_Zr–Si_Hf(-1). Brackets mark a point that the curve leaves out, as one charge's electrons are changing their state there or before it, and a dash one that wasn't obtained.", "points": ["-0.79 | -3.38 | 2.671 | 6.575", "-0.63 | -2.70 | 1.459 | 4.907", "-0.46 | -1.95 | 0.646 | 3.570", "-0.29 | -1.25 | 0.228 | 2.649", "0.00 | 0.00 | 0.000 | 1.523", "0.25 | 1.07 | 0.112 | 0.871", "0.50 | 2.14 | 0.385 | 0.408", "0.75 | 3.21 | 0.752 | 0.111", "1.00 | 4.28 | (1.008) | 0.000", "1.29 | 5.51 | (1.202) | 0.184", "1.51 | 6.46 | (1.649) | 0.637", "1.73 | 7.38 | – | 1.440", "1.93 | 8.27 | – | 2.647"]}, "host_crystal": {"primitive_cell_Å": ["0.0000 5.0511 0.0000", "-0.0077 0.0000 5.0781", "5.2654 0.0000 -0.0080"], "supercell_matrix": [[-2, 1, -1], [1, -2, -1], [-1, -2, 1]], "nearest_image_Å": 12.5, "means_over_directions_in_r²SCAN": {"optical_permittivity": 4.88, "static_permittivity": 23.6, "mean_longitudinal_optical_phonon_meV": 83}, "masses_of_one_band_and_valley_in_HSE06": {"electron": {"density_of_states": 1.8, "harmonic_mean": 1.8}, "hole": {"density_of_states": 2.5, "harmonic_mean": 1.7}}}, "notes_on_the_results": {"notes_with_values_in_HSE06_unless_they_name_another_method": ["The search for starts, in HSE06 or r²SCAN, met a state well under its own lowest Al_Zr–Si_Hf(0), at this charge or another, in which the host had rearranged further or another defect had formed. That state wasn't taken as a start.", "In DD-r²SCAN and HISS the carrier changes its orbital on the defect between the minima. The curves keep to one orbital, so barriers beyond that change are less sure.", "In HISS the bound on the electron's barrier holds only on this straight line. Two parabolas with the mean relaxation energy would cross at under half that height, so a bent path may be far lower."]}, "run_times": ["HSE06 relaxation and search for lower electronic states in our DFT code, 3 runs (144 atoms): 28 to 48 s each on one H100.", "HSE06 in our DFT code: both charges' relaxations, the points of both curves, and the searches for lower electronic states (144 atoms): 236 s on one H100.", "HSE06 relaxation of the perfect supercell, and band edges in the primitive cell, in our DFT code (144 atoms): 24 s on one H200.", "HSE06 electron–phonon couplings with the band edges in our DFT code (144 atoms): 145 s on one H100.", "DD-r²SCAN in our DFT code: both charges' relaxations, the points of both curves, and the searches for lower electronic states (144 atoms): 282 s on one H100.", "DD-r²SCAN relaxation of the perfect supercell, and band edges in the primitive cell, in our DFT code (144 atoms): 24 s on one H200.", "HISS in our DFT code: both charges' relaxations, the points of both curves, and the searches for lower electronic states (144 atoms): 466 s on one H100.", "HISS relaxation of the perfect supercell, and band edges in the primitive cell, in our DFT code (144 atoms): 34 s on one H200.", "r²SCAN in our DFT code: both charges' relaxations, the points of both curves, and the searches for lower electronic states (144 atoms): 1,123 s on 32 vCPUs (Intel Xeon 6975P-C).", "r²SCAN relaxation of the perfect supercell, and band edges in the primitive cell, in our DFT code (144 atoms): 17 s on 32 vCPUs (AMD EPYC)."]}